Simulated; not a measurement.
{"formula": "Ag2CdSnTe2Se2", "space_group": "Fmm2", "property": "dielectric response", "method": {"name": "r²SCAN perturbation theory for the field, and r²SCAN+rVV10 finite displacements for the vibrations, at 0 K", "program": "dft", "known_error": "In our tests against measurements, in r²SCAN, electronic permittivities were typically 5% off (81 crystals)."}, "notes": ["HSE06, or a U, can also open a gap in a crystal that is really a metal, and an insulator's response then doesn't apply to it.", "The remaining notes are on the crystal's structure and ground state.", "The ground state's two gaps alone don't show whether spin–orbit coupling has inverted the bands.", "r²SCAN+rVV10 puts Cu's and Ag's filled d levels too high, so such a compound's gap is typically 0.6 to 1.1 eV too narrow, and can close."], "structure": {"cell": {"a": 8.651, "b": 8.917, "c": 12.577}, "sites": [["Ag", "8b", 0.25, 0.25, 0], ["Cd", "4a", 0, 0, 0.227], ["Sn", "4a", 0, 0, 0.733], ["Te", "8c", 0, 0.2483, 0.8635], ["Se", "8d", 0.2396, 0, 0.6099]], "relaxed_in": "r²SCAN+rVV10", "starting_structure": "a calculated one from the Open Quantum Materials Database"}, "values": {"static_permittivity": null, "electronic_permittivity": null, "ionic_permittivity": null, "refractive_index": null, "principal_refractive_indices": null, "birefringence": null, "reflectance_below_the_gap": null, "electronic_polarisability_Å3_per_formula_unit": null, "static_permittivity_tensor": null, "electronic_permittivity_tensor": null, "born_charges_e": null, "infrared_active_frequencies_cm-1": null, "permittivity_that_each_adds": null, "other_optical_frequencies_cm-1": null, "highest_polar_longitudinal_frequency_cm-1": null}, "ground_state": {"method": "r²SCAN+rVV10", "program": "dft", "energy_above_hull_meV_per_atom": 49, "magnetic_order": "none"}, "notes_on_the_results": {"notes": ["No permittivity is given. In r²SCAN+rVV10 the crystal has no gap, so it screens a steady field completely.", "The crystal has no gap in r²SCAN+rVV10, and a separate run found one of 0.41 eV in HSE06. Band gap in HSE06, with spin–orbit coupling: 0.32 eV, against 0.41 eV without it."]}}